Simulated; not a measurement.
{"material": "K(110) on TiB(210) (FeB structure)", "family": "metal films on borides", "design": {"metal": "K(110)", "substrate": "TiB(210)"}, "interface": "K(110) on TiB(210) (FeB structure)", "metal_structure": "bcc", "model": "A clean film on a clean face, at 0 K. It is strained to a common cell with at least six of its atoms to a layer, and never to a smaller one or a multiple of that, even where the two lattices match, so it usually meets the face at many different sites. The work of adhesion is the work to part them, or twice the metal's surface energy if that is less. The contact angle follows from it by the Young–Dupré equation.", "method": "r²SCAN+rVV10 with PAW at 450 eV, in the DFT code. The learned potential PET-MAD searched for the face's reconstruction and the film's placing, and DFT relaxed the lowest that it found, with the ceramic's lower half held and the film's outer layers rigid. There is no dipole correction. Each material's crystal and surface energy, and an insulator's band edges, were calculated once beforehand, and aren't among this design's timed runs.", "check_against_measurements": {"summary": "The work of adhesion was compared with published wetting, mostly read at second hand (Samsonov 1973, Passerone 2006 and 2007, and others). Nearly all is of liquid drops, whose works were divided by 0.78, the median ratio of the liquids' measured tensions to the calculated surface energies. On 18 pairs, changes were 1.21 J/m² off, against 1.36 for predicting none. All 18 were calculated to wet fully, though 13 were measured at over 90°, perhaps on oxidised faces. Each value is then twice the metal's surface energy, whatever the substrate. With one disputed pair, Cu on TiB₂, the method is no better than predicting no change. The height is unchecked. Those pairs are all on TiB₂, ZrB₂ and HfB₂, so the other borides are unchecked, as are films of Sb, Bi and compounds.", "properties": {"work of adhesion": {"bar": "missed, with an error in a change of 1.21 J/m² where at most 0.45 was allowed, and 55% of signs right where 80% were needed", "least_change_taken_as_resolved": "1.3 J/m²"}}}, "caution": "Some of these results are doubtful; see the notes after them.", "work_of_adhesion_J_per_m2": 0.26, "work_to_part_J_per_m2": 1.01, "work_to_part_before_sides_relax_J_per_m2": 1.06, "work_to_part_by_PET_MAD_J_per_m2": 0.84, "given_back_as_sides_relax_J_per_m2": {"film": 0.02, "ceramic": 0.03}, "contact_angle_degrees": 0, "metal_surface_energy_J_per_m2": 0.13, "ceramic_surface_energy_mean_of_both_faces_J_per_m2": 3.15, "first_layer_above_highest_ceramic_atom_angstrom": 2.59, "first_layer_to_nearest_ceramic_atom": {"K–B": {"least_angstrom": 2.98, "mean_angstrom": 3.0, "film_atoms": 6, "film_atoms_near_the_least": 6, "near_means_within_angstrom": 0.35}, "K–Ti": {"least_angstrom": 3.67, "mean_angstrom": 3.7, "film_atoms": 6, "film_atoms_near_the_least": 6, "near_means_within_angstrom": 0.35}}, "in_the_top_angstrom_of_a_cell_of_the_bare_face": "4 B and 4 Ti", "area_angstrom2": 117.6, "film_principal_strains": [-0.0052, -0.009], "angle_as_laid_between_film_shortest_in_plane_bond_and_face_shortest_repeat_degrees": 0.0, "k_mesh": [6, 1, 1], "crystals": ["TiB is indexed in Pnma, with a = 6.091 Å, b = 3.044 Å, c = 4.550 Å, as DFT relaxed it. It started from the Crystallography Open Database's entry 9008946, which PET-MAD relaxed first."], "structure_relaxed_by_PET_MAD": {"cell_angstrom": [[0.0, 4.55, 0.0], [-25.837, 0.0, 0.0], [0.0, 0.0, 32.178]], "elements": ["B", "B", "B", "B", "B", "B", "Ti", "Ti", "Ti", "Ti", "Ti", "Ti", "Ti", "Ti", "Ti", "Ti", "Ti", "Ti", "B", "B", "B", "B", "B", "B", "B", "B", "B", "B", "B", "B", "Ti", "Ti", "Ti", "Ti", "Ti", "Ti", "Ti", "Ti", "Ti", "Ti", "Ti", "Ti", "B", "B", "B", "B", "B", "B", "B", "B", "B", "B", "B", "B", "Ti", "Ti", "Ti", "Ti", "Ti", "Ti", "Ti", "Ti", "Ti", "Ti", "Ti", "Ti", "B", "B", "B", "B", "B", "B", "B", "B", "B", "B", "B", "B", "Ti", "Ti", "Ti", "Ti", "Ti", "Ti", "Ti", "Ti", "Ti", "Ti", "Ti", "Ti", "B", "B", "B", "B", "B", "B", "K", "K", "K", "K", "K", "K", "K", "K", "K", "K", "K", "K", "K", "K", "K", "K", "K", "K", "K", "K", "K", "K", "K", "K"], "positions_angstrom": [[-2.519, 1.784, 5.5], [-11.131, 1.784, 5.5], [-19.744, 1.784, 5.5], [-6.825, 0.492, 5.5], [-15.437, 0.492, 5.5], [-24.05, 0.492, 5.5], [-4.529, 0.57, 5.612], [-13.141, 0.57, 5.612], [-21.753, 0.57, 5.612], [-0.222, 1.705, 5.612], [-8.835, 1.705, 5.612], [-17.447, 1.705, 5.612], [-1.956, 3.985, 6.034], [-10.568, 3.985, 6.034], [-19.181, 3.985, 6.034], [-6.262, 2.84, 6.034], [-14.874, 2.84, 6.034], [-23.487, 2.84, 6.034], [-3.867, 2.705, 6.2], [-12.479, 2.705, 6.2], [-21.092, 2.705, 6.2], [-8.173, 4.12, 6.2], [-16.785, 4.12, 6.2], [-25.398, 4.12, 6.2], [-4.717, 1.826, 7.527], [-13.329, 1.826, 7.527], [-21.942, 1.826, 7.527], [-0.411, 0.449, 7.527], [-9.023, 0.449, 7.527], [-17.636, 0.449, 7.527], [-6.681, 0.561, 7.739], [-15.293, 0.561, 7.739], [-23.906, 0.561, 7.739], [-2.375, 1.714, 7.739], [-10.987, 1.714, 7.739], [-19.6, 1.714, 7.739], [-4.078, 3.993, 8.168], [-12.69, 3.993, 8.168], [-21.302, 3.993, 8.168], [-8.384, 2.832, 8.168], [-16.996, 2.832, 8.168], [-25.608, 2.832, 8.168], [-1.742, 4.096, 8.35], [-10.354, 4.096, 8.35], [-18.967, 4.096, 8.35], [-6.048, 2.729, 8.35], [-14.66, 2.729, 8.35], [-23.273, 2.729, 8.35], [-6.851, 1.821, 9.694], [-15.463, 1.821, 9.694], [-24.076, 1.821, 9.694], [-2.546, 0.453, 9.695], [-11.158, 0.454, 9.694], [-19.77, 0.454, 9.694], [-0.21, 0.554, 9.9], [-8.823, 0.555, 9.9], [-17.435, 0.555, 9.9], [-4.517, 1.719, 9.9], [-13.129, 1.721, 9.9], [-21.742, 1.72, 9.899], [-6.222, 3.991, 10.316], [-14.834, 3.992, 10.316], [-23.447, 3.991, 10.315], [-1.916, 2.831, 10.318], [-10.529, 2.833, 10.317], [-19.141, 2.832, 10.317], [-3.872, 4.095, 10.52], [-12.485, 4.097, 10.52], [-21.097, 4.097, 10.519], [-8.178, 2.727, 10.519], [-16.791, 2.727, 10.519], [-25.403, 2.727, 10.52], [-4.709, 0.422, 11.916], [-13.321, 0.426, 11.917], [-21.934, 0.423, 11.916], [-0.401, 1.848, 11.917], [-9.014, 1.85, 11.915], [-17.626, 1.849, 11.914], [-2.334, 0.561, 12.001], [-10.947, 0.564, 12.0], [-19.56, 0.563, 12.0], [-6.642, 1.708, 11.999], [-15.254, 1.71, 11.999], [-23.866, 1.708, 11.998], [-8.339, 3.978, 12.414], [-16.95, 3.977, 12.413], [-25.562, 3.976, 12.417], [-4.034, 2.844, 12.414], [-12.646, 2.85, 12.416], [-21.258, 2.848, 12.413], [-1.753, 2.797, 12.605], [-10.366, 2.799, 12.602], [-18.977, 2.8, 12.603], [-6.063, 4.023, 12.605], [-14.674, 4.028, 12.607], [-23.286, 4.024, 12.604], [-18.019, 1.513, 15.139], [-13.737, 0.787, 15.168], [-9.42, 1.569, 15.152], [-5.096, 0.715, 15.147], [-0.818, 1.517, 15.172], [-22.352, 0.778, 15.139], [-20.252, 1.217, 19.241], [-16.021, 3.241, 18.985], [-11.55, -0.837, 18.963], [-7.328, 1.266, 19.26], [-3.093, 3.211, 18.982], [1.361, -0.871, 18.968], [-18.218, -0.379, 22.929], [-13.912, 1.137, 22.929], [-9.606, 2.654, 22.929], [-5.3, -0.379, 22.929], [-0.994, 1.137, 22.929], [-22.525, 2.654, 22.929], [-20.372, 1.137, 26.678], [-16.065, 2.654, 26.678], [-11.759, -0.38, 26.678], [-7.453, 1.137, 26.678], [-3.147, 2.654, 26.678], [1.159, -0.38, 26.678]]}, "structure_relaxed_by_DFT": {"cell_angstrom": [[0.0, 4.55, 0.0], [-25.837, 0.0, 0.0], [0.0, 0.0, 32.178]], "elements": ["B", "B", "B", "B", "B", "B", "Ti", "Ti", "Ti", "Ti", "Ti", "Ti", "Ti", "Ti", "Ti", "Ti", "Ti", "Ti", "B", "B", "B", "B", "B", "B", "B", "B", "B", "B", "B", "B", "Ti", "Ti", "Ti", "Ti", "Ti", "Ti", "Ti", "Ti", "Ti", "Ti", "Ti", "Ti", "B", "B", "B", "B", "B", "B", "B", "B", "B", "B", "B", "B", "Ti", "Ti", "Ti", "Ti", "Ti", "Ti", "Ti", "Ti", "Ti", "Ti", "Ti", "Ti", "B", "B", "B", "B", "B", "B", "B", "B", "B", "B", "B", "B", "Ti", "Ti", "Ti", "Ti", "Ti", "Ti", "Ti", "Ti", "Ti", "Ti", "Ti", "Ti", "B", "B", "B", "B", "B", "B", "K", "K", "K", "K", "K", "K", "K", "K", "K", "K", "K", "K", "K", "K", "K", "K", "K", "K", "K", "K", "K", "K", "K", "K"], "positions_angstrom": [[-2.519, 1.784, 5.5], [-11.131, 1.784, 5.5], [-19.744, 1.784, 5.5], [-6.825, 0.492, 5.5], [-15.437, 0.492, 5.5], [-24.05, 0.492, 5.5], [-4.529, 0.57, 5.612], [-13.141, 0.57, 5.612], [-21.753, 0.57, 5.612], [-0.222, 1.705, 5.612], [-8.835, 1.705, 5.612], [-17.447, 1.705, 5.612], [-1.956, 3.985, 6.034], [-10.568, 3.985, 6.034], [-19.181, 3.985, 6.034], [-6.262, 2.84, 6.034], [-14.874, 2.84, 6.034], [-23.487, 2.84, 6.034], [-3.867, 2.705, 6.2], [-12.479, 2.705, 6.2], [-21.092, 2.705, 6.2], [-8.173, 4.12, 6.2], [-16.785, 4.12, 6.2], [-25.398, 4.12, 6.2], [-4.717, 1.826, 7.527], [-13.329, 1.826, 7.527], [-21.942, 1.826, 7.527], [-0.411, 0.449, 7.527], [-9.023, 0.449, 7.527], [-17.636, 0.449, 7.527], [-6.681, 0.561, 7.739], [-15.293, 0.561, 7.739], [-23.906, 0.561, 7.739], [-2.375, 1.714, 7.739], [-10.987, 1.714, 7.739], [-19.6, 1.714, 7.739], [-4.078, 3.993, 8.168], [-12.69, 3.993, 8.168], [-21.302, 3.993, 8.168], [-8.384, 2.832, 8.168], [-16.996, 2.832, 8.168], [-25.608, 2.832, 8.168], [-1.742, 4.096, 8.35], [-10.354, 4.096, 8.35], [-18.967, 4.096, 8.35], [-6.048, 2.729, 8.35], [-14.66, 2.729, 8.35], [-23.273, 2.729, 8.35], [-6.864, 1.822, 9.696], [-15.476, 1.822, 9.696], [-24.089, 1.821, 9.696], [-2.558, 0.453, 9.696], [-11.17, 0.455, 9.696], [-19.782, 0.454, 9.696], [-0.239, 0.565, 9.902], [-8.851, 0.566, 9.901], [-17.463, 0.566, 9.901], [-4.545, 1.709, 9.902], [-13.157, 1.71, 9.902], [-21.77, 1.709, 9.901], [-6.245, 3.985, 10.328], [-14.857, 3.985, 10.329], [-23.47, 3.984, 10.328], [-1.939, 2.84, 10.328], [-10.551, 2.841, 10.326], [-19.164, 2.84, 10.327], [-3.894, 4.099, 10.518], [-12.506, 4.101, 10.518], [-21.118, 4.1, 10.517], [-8.2, 2.725, 10.517], [-16.812, 2.725, 10.518], [-25.425, 2.724, 10.518], [-4.726, 0.418, 11.893], [-13.338, 0.421, 11.892], [-21.951, 0.419, 11.892], [-0.42, 1.854, 11.892], [-9.031, 1.856, 11.891], [-17.644, 1.856, 11.892], [-2.341, 0.559, 12.001], [-10.953, 0.561, 12.002], [-19.566, 0.561, 12.0], [-6.647, 1.715, 12.002], [-15.26, 1.716, 11.999], [-23.873, 1.714, 11.999], [-8.352, 4.006, 12.387], [-16.962, 4.003, 12.388], [-25.575, 4.001, 12.39], [-4.046, 2.821, 12.389], [-12.656, 2.826, 12.389], [-21.268, 2.823, 12.386], [-1.763, 2.806, 12.597], [-10.375, 2.807, 12.592], [-18.987, 2.81, 12.595], [-6.071, 4.017, 12.596], [-14.68, 4.018, 12.599], [-23.293, 4.013, 12.597], [-18.027, 1.64, 15.173], [-13.742, 0.696, 15.187], [-9.405, 1.713, 15.192], [-5.087, 0.581, 15.188], [-0.809, 1.624, 15.196], [-22.349, 0.672, 15.168], [-20.262, 1.216, 19.217], [-15.986, 3.222, 19.069], [-11.552, -0.786, 19.026], [-7.329, 1.245, 19.227], [-3.101, 3.182, 19.047], [1.318, -0.829, 19.034], [-18.211, -0.381, 22.947], [-13.905, 1.136, 22.947], [-9.598, 2.652, 22.947], [-5.292, -0.381, 22.947], [-0.986, 1.136, 22.947], [-22.517, 2.652, 22.947], [-20.364, 1.136, 26.696], [-16.058, 2.652, 26.696], [-11.752, -0.381, 26.696], [-7.446, 1.136, 26.696], [-3.139, 2.652, 26.696], [1.167, -0.381, 26.696]]}, "work_of_adhesion_is_capped": "The calculated work to part is larger than the metal's own work of cohesion, so the work of adhesion is the latter. The work to part is the interface's, and a margin of under about 0.1 J/m² doesn't settle which would break first.", "notes_on_the_results": {"warnings": ["The first layer's atoms have moved sideways against one another by 1.3 Å in rms, so that layer has turned or rearranged under the rest of the film, and the results are for that structure. In PET-MAD this placing takes 0.84 J/m² to part, against a median of 0.83 for all 16."]}, "run_times": ["search of a film's placings with PET-MAD (120 atoms): 90 s on 16 vCPUs (AMD EPYC).", "r²SCAN+rVV10 relaxation of a slab, 5 runs (24 to 120 atoms): 28 to 495 s each on 16 vCPUs (AMD EPYC, Intel Xeon)."]}